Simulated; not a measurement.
{"formula": "ZnMoO4", "space_group": "P-1", "property": "relaxed structure and ground state", "method": {"name": "r²SCAN+rVV10", "program": "dft", "in_general": "The crystal is relaxed with density functional theory in a plane-wave PAW code, using r²SCAN+rVV10, with spin. That is r²SCAN, a meta-GGA functional, with the nonlocal rVV10 term for dispersion forces. DFT starts from a learned potential's guess (PET-MAD or PET-OMat) where that lies near the starting structure, and from the starting structure too where the guess goes far. A few collinear magnetic orders are tried wherever a moment survives, and the relaxation keeps the starting symmetry unless such an order lowers it. All this is at 0 K, for perfectly ordered crystals, without zero-point energy, spin–orbit coupling or a Hubbard U."}, "values": {"volume_Å3_per_atom": 14.14, "density_g_per_cm3": 4.41, "formation_energy_eV_per_atom": -1.992, "cohesive_energy_eV_per_atom": 5.17, "band_gap_eV": 3.88, "least_direct_gap_eV": 3.95, "magnetic_order": "none"}, "structure": {"cell": {"a": 6.922, "b": 8.31, "c": 9.609, "alpha": 96.45, "beta": 107.1, "gamma": 101.52}, "sites": [["Zn", "2i", 0.0314, 0.113, 0.287], ["Zn", "2i", 0.255, 0.696, 0.9105], ["Zn", "2i", 0.4655, 0.3076, 0.5117], ["Mo", "2i", 0.0238, 0.2983, 0.6262], ["Mo", "2i", 0.2987, 0.3968, 0.1587], ["Mo", "2i", 0.4939, 0.0097, 0.243], ["O", "2i", 0.0243, 0.1247, 0.7171], ["O", "2i", 0.0476, 0.2666, 0.1414], ["O", "2i", 0.1416, 0.2741, 0.4825], ["O", "2i", 0.1556, 0.4827, 0.7545], ["O", "2i", 0.2346, 0.6977, 0.4598], ["O", "2i", 0.2503, 0.5654, 0.0748], ["O", "2i", 0.2643, 0.8651, 0.7605], ["O", "2i", 0.3387, 0.9081, 0.0669], ["O", "2i", 0.3495, 0.1353, 0.3187], ["O", "2i", 0.4377, 0.2903, 0.0708], ["O", "2i", 0.4487, 0.4744, 0.35], ["O", "2i", 0.4495, 0.1393, 0.6484]], "relaxed_in": "r²SCAN+rVV10", "starting_structure": "a measured one from the Crystallography Open Database", "before_relaxation": {"space_group": "P-1", "cell": {"a": 6.965, "b": 8.373, "c": 9.625, "alpha": 96.3, "beta": 106.72, "gamma": 103.28}, "sites": [["Zn", "2i", 0.0323, 0.113, 0.2862], ["Zn", "2i", 0.2508, 0.6946, 0.9094], ["Zn", "2i", 0.4647, 0.3057, 0.5114], ["Mo", "2i", 0.0208, 0.2957, 0.6251], ["Mo", "2i", 0.3001, 0.3964, 0.1591], ["Mo", "2i", 0.4952, 0.0115, 0.2441], ["O", "2i", 0.0212, 0.1272, 0.7172], ["O", "2i", 0.0493, 0.2668, 0.1416], ["O", "2i", 0.1441, 0.2685, 0.4857], ["O", "2i", 0.1484, 0.4838, 0.7513], ["O", "2i", 0.2336, 0.6991, 0.4607], ["O", "2i", 0.2532, 0.5624, 0.0738], ["O", "2i", 0.2637, 0.867, 0.7635], ["O", "2i", 0.3414, 0.906, 0.0712], ["O", "2i", 0.3506, 0.1395, 0.317], ["O", "2i", 0.4404, 0.29, 0.0732], ["O", "2i", 0.442, 0.479, 0.3491], ["O", "2i", 0.4504, 0.13, 0.6447]]}}, "measured": ["Measured at an unlisted temperature: a = 6.965 Å, b = 8.373 Å, c = 9.625 Å, α = 96.30°, β = 106.72° and γ = 103.28° (Abrahams, Journal of Chemical Physics 46, 2052, 1967; COD 1528282). The relaxed volume is 0.9% smaller. In the measured cell, the relaxed fractional coordinates put every atom within 0.09 Å of its measured place."], "notes_on_the_results": {"notes": ["Relaxed ZnMoO₄: space group P-1, 36 atoms in the primitive cell, 14.14 Å³ per atom, 4.41 g/cm³", "Neighbours: Zn1 has 5 O at 1.93 to 2.10 Å [distorted ZnO₅ trigonal bipyramid]. Zn2 and Zn3 have 6 O at 1.99 to 2.19 Å [ZnO₆ octahedron, angles 79 to 103°]. Mo1, Mo2 and Mo3 have 4 O at 1.73 to 1.81 Å [MoO₄ tetrahedron]. O1, O4, O5, O6, O8, O10 and O12 have 1 Mo at 1.73 to 1.77 Å and 1 Zn at 1.93 to 2.06 Å (Mo–O–Zn 137 to 169°). O2, O3, O7, O9 and O11 have 1 Mo at 1.79 to 1.81 Å and 2 Zn at 1.99 to 2.19 Å. The shortest Zn–Zn distance is 3.13 Å, Zn–Mo 3.28 Å and Mo–Mo 3.81 Å.", "Formation energy: −1.992 eV per atom, from hcp Zn (space group P6_3/mmc), bcc Mo (space group Im-3m) and O₂ molecules.", "Magnetism: no moments survive from a start with parallel spins.", "Band gap (r²SCAN+rVV10): 3.88 eV, indirect, from a point near k = (−0.33, 0.47, 0.25) to the zone-boundary point k = (0, 0, 0.5). The least direct gap is 3.95 eV, at a point near k = (−0.11, 0.4, 0.11). Here k is in the reciprocal axes of the conventional cell."]}, "run_times": {"this_calculation": ["The learned potential PET-MAD, first guess at the structure, which DFT may not use (36 atoms): 12 s on 4 vCPUs (AMD EPYC).", "r²SCAN+rVV10 single point, 2 runs (36 atoms): 58 s (96 k-points) and 60 s (24 k-points, spin-polarised) on 16 vCPUs (Intel Xeon).", "r²SCAN+rVV10 relaxation (36 atoms, 24 k-points, 6 steps): 20 s on 16 vCPUs (AMD EPYC).", "r²SCAN+rVV10 single point with band energies, 2 runs (36 atoms, 24 k-points): 21 s (bands at 37 k-points) and 61 s (bands at 93 k-points) on 16 vCPUs.", "Together these used 59 vCPU-minutes."]}}